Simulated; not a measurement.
{"formula": "LaMoO4F", "space_group": "C2/m", "property": "phonon spectrum", "method": {"name": "harmonic phonons by finite displacements in r²SCAN", "program": "The DFT code for the forces and phonopy 4.13 for the interpolation, with our own scripts for the force constants and sums", "known_error": "In our tests of r²SCAN on insulators without moments, the highest optical frequency at Γ, without any longitudinal shift, was typically 1.3% from the measured one (91 crystals) and the entropy at 298 K 1.2% (62), with nine in ten within about 6 and 4%, but one soft polar mode was 30% too low."}, "notes": ["The force constants are from frozen waves at 6 distinct wavevectors, on a superlattice that is at least 12 Å across.", "The LO–TO splitting is from Born charges and ε∞ found by perturbation theory with r²SCAN.", "The optical frequencies at Γ are without the shift of the longitudinal modes.", "The sums over the modes are given whether or not the crystal survives to each temperature, and leave out anharmonicity and thermal expansion.", "An instability between the calculated wavevectors could be missed, as could a weak one to a uniform strain.", "The Debye temperature is that of a Debye spectrum with the same mean frequency, and can lie far from the usual one, which rests on the sound waves.", "A negative frequency is an imaginary one.", "Wavevectors q are in the reciprocal axes of the conventional cell.", "The remaining notes are on the crystal's structure and ground state.", "In a wide-gap oxide of Ti, V, Nb, Ta, Mo or W, the gap in r²SCAN is typically 0 to 15% below the measured edge of absorption, by our tests."], "caution": "Some of these results are doubtful; see the notes after them.", "structure": {"cell": {"a": 9.975, "b": 7.667, "c": 7.151, "beta": 107.74}, "sites": [["La", "4i", 0.2054, 0, 0.1101], ["Mo", "4i", 0.3501, 0, 0.7249], ["O", "4i", 0.2674, 0, 0.4719], ["O", "4i", 0.4671, 0, 0.2251], ["O", "8j", 0.2033, 0.3195, 0.157], ["F", "4i", 0.013, 0, 0.8248]], "relaxed_in": "r²SCAN", "starting_structure": "a calculated one from the Alexandria database"}, "values": {"has_imaginary_modes": false, "highest_frequency_cm-1": 990, "optical_frequencies_at_gamma_cm-1": [36, 56, 68, 80, 89, 105, 110, 120, 128, 139, 140, 141, 164, 172, 177, 198, 204, 270, 271, 276, 294, 297, 305, 313, 317, 326, 332, 338, 362, 376, 407, 772, 810, 816, 829, 862, 897, 952, 956], "highest_longitudinal_frequency_at_gamma_cm-1": 990, "frequencies_at_zone_boundary_cm-1": {"q = (1, 0, 0)": [24, 28, 52, 54, 69, 75, 77, 80, 103, 112, 120, 136, 140, 142, 157, 161, 176, 185, 196, 208, 271, 273, 278, 288, 295, 303, 311, 321, 324, 339, 351, 364, 371, 412, 772, 816, 845, 860, 866, 931, 955, 956], "q = (0, 0, 1/2)": [27, 40, 44, 55, 64, 81, 97, 99, 110, 118, 119, 120, 140, 145, 145, 151, 165, 186, 200, 206, 271, 272, 281, 298, 306, 315, 316, 318, 323, 338, 345, 360, 375, 420, 773, 808, 828, 830, 858, 944, 960, 987], "q = (1/2, 1/2, 0)": [32, 47, 48, 73, 81, 91, 91, 97, 98, 107, 124, 125, 139, 146, 156, 169, 176, 180, 193, 214, 272, 275, 292, 295, 298, 299, 309, 313, 322, 337, 341, 373, 375, 406, 802, 820, 832, 852, 860, 933, 955, 958], "q = (1, 0, 1/2)": [40, 61, 62, 62, 77, 95, 97, 98, 106, 111, 119, 135, 137, 139, 150, 155, 162, 190, 196, 211, 273, 274, 287, 291, 302, 304, 306, 311, 329, 342, 350, 360, 372, 403, 774, 810, 813, 852, 910, 913, 953, 970], "q = (1/2, 1/2, 1/2)": [43, 51, 75, 79, 89, 91, 93, 106, 110, 110, 112, 128, 140, 153, 155, 156, 171, 182, 196, 212, 270, 273, 286, 294, 303, 305, 314, 319, 333, 335, 351, 362, 369, 390, 793, 793, 822, 851, 894, 922, 955, 970]}, "dispersion_cm-1": {"(ζ, 0, 0)": {"ζ = 0": [0, 0, 0, 36, 56, 68, 79, 89, 105, 110, 120, 128, 140, 141, 164, 170, 176, 177, 198, 204, 270, 276, 277, 294, 297, 305, 317, 326, 329, 338, 358, 362, 376, 430, 772, 810, 829, 843, 862, 942, 956, 976], "ζ = 1/2*": [-10, 28, 36, 66, 73, 76, 81, 89, 101, 104, 114, 124, 139, 144, 146, 157, 176, 191, 196, 206, 273, 276, 277, 293, 295, 310, 310, 319, 325, 338, 358, 373, 375, 416, 771, 812, 837, 854, 862, 940, 954, 966], "ζ = 1": [24, 28, 52, 54, 69, 75, 77, 80, 103, 112, 120, 136, 140, 142, 157, 161, 176, 185, 196, 208, 271, 273, 278, 288, 295, 303, 311, 321, 324, 339, 351, 364, 371, 412, 772, 816, 845, 860, 866, 931, 955, 956]}, "(0, ζ, 0)": {"ζ = 0": [0, 0, 0, 36, 56, 68, 79, 89, 105, 110, 120, 128, 139, 140, 164, 167, 172, 177, 198, 242, 270, 271, 281, 294, 297, 305, 313, 318, 326, 332, 338, 362, 376, 407, 810, 816, 829, 862, 887, 897, 952, 956], "ζ = 1/2*": [20, 38, 53, 60, 70, 77, 87, 104, 108, 120, 123, 131, 143, 150, 160, 171, 173, 188, 192, 211, 271, 273, 288, 293, 297, 302, 305, 319, 328, 334, 339, 365, 387, 389, 799, 822, 830, 859, 882, 915, 952, 955], "ζ = 1": [24, 28, 52, 54, 69, 75, 77, 80, 103, 112, 120, 136, 140, 142, 157, 161, 176, 185, 196, 208, 271, 273, 278, 288, 295, 303, 311, 321, 324, 339, 351, 364, 371, 412, 772, 816, 845, 860, 866, 931, 955, 956]}, "(0, 0, ζ)": {"ζ = 0": [0, 0, 0, 36, 56, 68, 79, 89, 105, 110, 120, 128, 140, 141, 164, 167, 177, 179, 198, 204, 270, 276, 276, 294, 300, 305, 317, 326, 327, 338, 341, 362, 376, 432, 772, 810, 828, 829, 862, 948, 956, 988], "ζ = 1/4*": [17, 28, 38, 55, 61, 67, 90, 94, 99, 108, 122, 134, 136, 143, 150, 162, 171, 185, 199, 205, 269, 275, 278, 297, 306, 312, 314, 321, 324, 337, 344, 362, 376, 426, 772, 809, 828, 830, 860, 946, 958, 988], "ζ = 1/2": [27, 40, 44, 55, 64, 81, 97, 99, 110, 118, 119, 120, 140, 145, 145, 151, 165, 186, 200, 206, 271, 272, 281, 298, 306, 315, 316, 318, 323, 338, 345, 360, 375, 420, 773, 808, 828, 830, 858, 944, 960, 987]}}, "density_of_states": {"bin_width_cm-1": 50, "percent_of_modes": [5, 14, 15, 12, 3, 11, 15, 6, 1, 0, 0, 0, 0, 0, 0, 2, 5, 4, 2, 5]}, "mean_frequency_cm-1": 330, "mean_frequency_by_element_cm-1": {"La": 134, "Mo": 300, "O": 412, "F": 231}, "debye_temperature_of_the_mean_frequency_K": 634, "widest_gap_cm-1": 328, "branch_groups": [{"branches": 20, "range_cm-1": [0, 242], "kinetic_energy_percent": {"O": 41, "La": 28, "Mo": 19, "F": 12}}, {"branches": 14, "range_cm-1": [268, 443], "kinetic_energy_percent": {"O": 64, "F": 26}}, {"branches": 8, "range_cm-1": [771, 990], "kinetic_energy_percent": {"O": 85, "Mo": 15}}], "zero_point_energy_meV_per_atom": 61.5, "vibrational_free_energy_meV_per_atom": {"50 K": 61, "100 K": 58, "200 K": 43, "298 K": 20, "600 K": -87, "1000 K": -284}, "vibrational_entropy_J_per_K_mol_atoms": {"50 K": 3.3, "100 K": 8.9, "200 K": 18.7, "298 K": 26.0, "600 K": 41.0, "1000 K": 53.1}, "isochoric_heat_capacity_J_per_K_mol_atoms": {"50 K": 5.5, "100 K": 11.0, "200 K": 16.9, "298 K": 19.6, "600 K": 23.0, "1000 K": 24.2}, "isochoric_specific_heat_at_298_K_J_per_g_K": 0.432, "mean_on_site_force_constant_N_per_m": {"La": 193, "Mo": 990, "O": 250, "F": 77}, "rms_displacement_along_one_axis_at_298_K_Å": null, "rms_displacement_along_one_axis_at_0_K_Å": null, "rms_displacement_by_axis_at_298_K_Å": null}, "ground_state": {"method": "r²SCAN", "program": "dft", "energy_above_hull_meV_per_atom": 29, "magnetic_order": "none"}, "notes_on_the_results": {"notes": ["No mode is imaginary at the wavevectors that were calculated. Between them the interpolation dips to 18i cm⁻¹ in a few modes, which is probably its own error. Calculated directly at q = (2/5, 0, −1/5), where it gave 17i, the lowest mode is 15 cm⁻¹.", "The zone's boundary is listed only where a wave doubles the cell. The softest mode there has 41% of its kinetic energy on La, 33% on Mo and 24% on O, and moves the atoms mostly along b. O moves furthest.", "The displacements are unsettled and may be far off, and the sums at 50 to 200 K are less sure than the rest, since they rest on the longest waves, which the interpolation makes too soft.", "The dispersion's lines are in the reciprocal axes of the conventional cell, and run from Γ up to the wave that doubles the primitive cell. A point with * is interpolated, which is least sure for the lowest branches, and can make a real mode imaginary. At ζ = 0 the longitudinal modes have their shift for that direction. Here the interpolation may well make the lowest modes too soft.", "The remaining notes are on the crystal's structure and ground state.", "Another structure of this formula, one built by analogy with a form of SmMoO₄F, in space group P2_1/c, lies 19 meV per atom below the crystal."]}, "run_times": {"this_property": ["r²SCAN single point, 28 runs (14 atoms): from 10 s (45 k-points) to 32 s (4×4×4 k-mesh) on 4 vCPUs (AMD EPYC), summing to 10 min.", "r²SCAN single point, 94 runs: from 12 s (28 atoms, 32 k-points) to 53 s (70 atoms, 9 k-points) on 16 vCPUs, summing to 33 min.", "r²SCAN DFPT permittivity and Born charges with their ground state (14 atoms, 45 k-points, further k-points of its own for the field's response): 16 s on 16 vCPUs (AMD EPYC).", "phonopy, phonon spectrum and thermal properties from given force constants (14 atoms): 5 s on 4 vCPUs (AMD EPYC).", "phonopy, phonon density of states from given force constants (14 atoms): 4 s on 4 vCPUs (AMD EPYC).", "phonopy, phonon dispersion from given force constants (14 atoms): 3 s on 4 vCPUs (AMD EPYC).", "Together these used 9.5 vCPU-hours."]}}